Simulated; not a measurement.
{"formula": "Mg3NiPd2Ga3", "space_group": "P-62m", "property": "optical response and colour of a metal", "method": {"name": "r²SCAN", "program": "dft", "known_error": "In our tests on 21 metals, its reflectance near 633 nm missed the measured one by 4 percentage points in the median, but by 19 to 28 in copper, TiN and AuAl₂, and in an earlier test by 38 in VN."}, "notes": ["The spectrum is that of independent particles, without local fields or spin–orbit coupling. The free electrons' damping isn't calculated, but taken as 0.1 eV. The transitions between bands are smeared by 0.1 eV, and their lifetimes, which would smooth peaks and dips, are left out.", "A reflectance is a flat surface's at normal incidence, and the colour is that of its mirror reflection in daylight. They and ε are means over polarisations. The film is free-standing and has that mean ε, and the sunlight is AM1.5G. The sphere is far smaller than the wavelength, and a value for a range is a mean over photon energy. The dip is the lowest clear local minimum from 390 to 750 nm, and its place is only rough.", "The lowest plasmon is taken as the first energy at which ε₁ rises through zero with an ε₂ under 2, or under 5 if that zero is sharp. The strongest peak of energy loss can lie far higher. Over 8 eV ε₁ often grazes zero, so the plasmon can be many eV wide, and another zero could have counted. Its energy hasn't been tested against measurement."], "values": {"unscreened_plasma_energy_of_free_electrons_eV": 5.61, "least_unscreened_plasma_energy_over_polarisations_eV": 5.44, "polarisation_of_plasmon_and_onset": "none, as they are those of the mean ε", "lowest_plasmon_eV": 14.39, "interband_onset_eV": null, "reflectance_percent": {"450 nm": 54, "550 nm": 67, "633 nm": 74, "650 nm": 75}, "permittivity_at_633_nm": {"ε1": -16, "ε2": 15}, "dip_in_reflectance": {"wavelength_nm": 420, "reflectance_percent": 52}, "interband_ε2": {"0.5 eV": 96, "0.75 eV": 61, "1 eV": 37, "1.25 eV": 34, "1.5 eV": 29, "2 eV": 14, "3 eV": 10, "5 eV": 5.5}, "plasmonic_quality_−ε1/ε2_at_633_nm": 1.1, "colour_CIELAB": {"L*": 85, "a*": 1, "b*": 12, "C*": 12}, "sunlight_absorbed_by_an_opaque_piece_percent": 28, "daylight_through_a_10_nm_film_percent": 29, "width_of_hyperbolic_range_eV": 0.0, "absorption_of_a_small_sphere_in_water_um2_per_um3": {"400 to 700 nm": 19, "700 to 1350 nm": 3.2}, "mean_interband_ε2_from_800_to_2500_nm": 48}, "structure": {"cell": {"a": 7.196, "c": 3.138}, "sites": [["Mg", "3f", 0.3863, 0, 0], ["Ni", "1a", 0, 0, 0], ["Pd", "2d", "1/3", "2/3", 0.5], ["Ga", "3g", 0.7324, 0, 0.5]], "relaxed_in": "r²SCAN", "starting_structure": "a calculated one from the Alexandria database"}, "ground_state": {"method": "r²SCAN", "program": "dft", "energy_above_hull_meV_per_atom": 38, "magnetic_order": "none"}, "notes_on_the_results": {"notes": ["The free electrons' plasma energy is 5.61 eV (5.7 across c and 5.4 along c). With the transitions between bands, the lowest plasmon lies at 14.39 eV, where the mean ε₁ rises through zero and ε₂, with the free electrons' part, is 0.88.", "The mean ε₂ of the transitions between bands is already over 1 at 0.3 eV, the lowest energy that is looked at, so no onset is given. A clear window, in which it stays under 1 just above the plasmon, is looked for only where the plasmon lies under 5 eV.", "At 633 nm, depending on the polarisation, it reflects 72% across c and 77% along c, a contrast of 5 points.", "The absorption of a small sphere of it in water has no strong, clear peak between 0.5 and 5 eV, but rises to 99 μm² per μm³ by 5 eV. The sphere's plasmon needs ε₁ near −3.5 and a small ε₂.", "From 3.09 eV to 3.23 eV, ε₁ is negative for one polarisation and positive for another. But to count as hyperbolic it has to be larger in size than ε₂ in both, and no such range is 0.05 eV wide. Within that stretch it comes nearest at 3.16 eV, where ε is 0.17 + 12i across c and −8.6 + 8.3i along c."]}, "run_times": {"this_property": ["r²SCAN single point with independent-particle optics (9 atoms, 504 k-points, 121 bands, k·p interpolation between the k-points): 78 s on 4 vCPUs (AMD EPYC)."]}}